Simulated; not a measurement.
{"material": "amorphous SiO₂/largely crystalline HfO₂ with an oxide layer of In, at 3.6×10¹⁴ cations/cm²", "family": "thinner and thicker dipole layers between amorphous silica and largely crystalline hafnia", "design": {"dopant": "In", "codopant": null, "share": 50, "cations": 4}, "added_cations_1e14_per_cm2": {"In": 3.63}, "method": "Learned potentials made this structure. NEP89 quenched the two films, and PET-MAD relaxed them, and then, with every mass set to 25 u, melted the middle of the stack at 5000 K, held it at 3200 K for 4.5 ps, cooled it to 1400 K in 9 ps and then to 100 K, and relaxed it. r²SCAN at 500 eV (PAW, Γ point, dipole correction) then relaxed it for up to 12 steps, towards 0.12 eV/Å. Atoms tagged 0 stayed where the potentials put them, and those tagged 2 moved as one body. The undoped stacks' and crystalline oxides' values were calculated beforehand in the DFT code, with the same PAW files. A threshold shift is the vacuum step of a blank, which is the same stack with a layer of HfO₂, less this stack's. The blank's layer has as many cations as this one. What HSE06 adds to the blank is taken from a blank with eight. No cell was tested for whether bonds still join the silica to the hafnia.", "check_against_measurements": "At this dose the method failed its check. With La, Al and Y, mean shifts from the blank were 0.165 V off, where predicting no shift gives 0.166, though the three came out in the measured order. From the stack with no layer, which wasn't the check's zero, they were 0.05 V off. The measured values were interpolated or scaled from other doses, and the other elements and quantities are unchecked at this one. No measured shift was compared for In.", "limits": "There is no silicon channel, gate metal or fixed charge, and the layer was put at the interface by hand. The potentials have no explicit long-range electrostatics. PET-MAD's energies favour large dipoles more than r²SCAN's do, so it probably exaggerates differences between layers. The slab's free faces can set its gap. The melt's height is fixed by an assumed volume for each oxide, which the added thickness mostly repeats.", "note": "This is one small glass. Its step scatters from glass to glass by 0.6 to 1.2 V, depending on the layer, so only the mean of many is a prediction. A state's shares are as the DFT code divides it among the atoms, and another division would give other shares.", "zero_of_the_shifts": "The blank only adds HfO₂ to HfO₂, which should shift nothing, yet its vacuum step lies 0.21 ± 0.05 V from that of the stack with no layer, for an unknown cause. So the zero of these shifts is unsure by about that much, and those from the blank were mostly more negative than the measured ones. This layer's mean shift is negative from the blank and positive from the stack with no layer, so the calculation doesn't show which way it moves a threshold.", "threshold_shift_of_all_cells_V": {"mean": -0.152, "standard_error": 0.062, "cells": 127, "mean_from_the_stack_with_no_layer": 0.06}, "r2SCAN": {"vacuum_step_hafnia_less_silica_eV": -1.467, "slab_gap_eV": 3.313, "highest_filled_state_shares": {"Si": 0.0, "O": 0.95, "Hf": 0.05, "In": 0.0}, "lowest_empty_state_shares": {"Si": 0.04, "O": 0.55, "Hf": 0.09, "In": 0.32}, "threshold_shift_V": 0.535, "largest_force_left_eV_per_angstrom": 0.117, "dopants": {"In": {"effective_coordination_number": 4.16, "oxygen_bond_angstrom": 2.099, "share_of_its_oxygens_on_Si": 0.67, "share_of_its_oxygens_on_Hf": 0.53}}, "Si_O_Si_bridges": 41, "oxygens_on_one_Si": 14, "O_O_bonds": 0}, "structure_from_the_learned_potentials": {"cell_angstrom": [10.5, 10.5, 28.0], "elements": "Si O Si O O Si Si O Si O O O O Si O Si O O O O Si O Si O O Si Si Si O O O O Si O O Si O O O Si O O O Si O Si O O O O O O O Si Si O O O O O O O Si Si Si O Si O O Si O O O Hf O O O Hf Hf O Hf O O O O O O O O O O Hf O O O Hf O O O Hf O O O O O Hf O O O Hf O Hf O Hf Hf O Hf O O O O O Hf Hf O Hf Hf O O O Hf O Hf Hf O O Hf O O O Hf O Hf Hf O O O O O In In In In O", "tags": "0000110001101111111110100001111010101101010011010100110011100000000011001221112122121221222111111121221122212212212212111222111122122112212221111111111111", "positions_angstrom": [[4.75, 7.036, 8.777], [2.42, 5.132, 6.031], [0.911, 1.338, 6.296], [9.968, 1.146, 5.527], [0.777, 1.993, 11.727], [7.259, 5.595, 9.454], [4.015, 5.354, 6.409], [6.361, 6.863, 8.987], [9.177, 10.267, 5.96], [9.868, 7.888, 9.468], [3.366, 0.819, 12.1], [8.077, 5.046, 8.13], [4.549, 5.707, 12.121], [5.811, 9.152, 15.591], [8.972, 3.905, 15.116], [1.361, 8.437, 11.614], [3.342, 4.549, 10.151], [0.841, 9.89, 12.07], [4.678, 1.06, 9.841], [1.76, 8.703, 10.035], [1.879, 4.752, 9.52], [4.184, 5.686, 8.018], [4.141, 7.281, 11.82], [8.884, 2.545, 8.242], [4.571, 6.675, 5.62], [6.017, 2.934, 6.384], [1.333, 4.062, 6.624], [4.672, 1.432, 11.442], [5.276, 8.172, 12.508], [8.134, 8.449, 11.63], [4.317, 8.995, 16.232], [9.097, 10.41, 7.6], [0.477, 3.581, 12.058], [2.568, 8.235, 5.64], [1.257, 0.978, 14.712], [8.727, 3.839, 7.268], [2.663, 7.777, 12.318], [7.214, 1.01, 9.67], [7.56, 3.459, 6.179], [9.227, 7.439, 10.873], [10.188, 4.301, 6.631], [6.955, 3.298, 13.663], [1.618, 2.688, 5.79], [0.97, 7.788, 8.992], [1.544, 6.283, 9.115], [10.422, 0.633, 11.572], [4.386, 8.223, 7.716], [4.628, 3.062, 11.741], [6.209, 0.022, 7.636], [9.913, 0.588, 10.008], [0.701, 8.116, 7.458], [10.209, 9.089, 5.439], [0.778, 4.354, 10.66], [4.701, 4.498, 11.022], [6.171, 10.5, 6.006], [0.667, 1.459, 7.896], [6.13, 4.64, 10.203], [8.018, 5.772, 13.516], [4.118, 7.374, 10.196], [5.818, 1.536, 5.544], [7.659, 10.104, 5.43], [1.819, 3.884, 8.146], [4.148, 8.184, 6.094], [5.887, 1.155, 8.745], [1.2, 8.951, 6.154], [4.926, 4.071, 5.991], [9.696, 1.158, 8.486], [5.078, 9.391, 5.504], [0.091, 7.381, 11.809], [8.298, 4.214, 13.628], [1.77, 10.483, 6.166], [5.759, 2.565, 7.954], [4.158, 7.914, 18.693], [4.318, 2.517, 22.146], [0.318, 9.521, 20.558], [9.051, 2.669, 17.449], [5.991, 1.026, 12.321], [5.211, 9.594, 18.506], [6.984, 7.767, 21.043], [4.182, 0.838, 17.944], [4.321, 6.016, 22.145], [3.175, 0.768, 22.568], [1.252, 2.369, 16.758], [5.617, 7.766, 22.515], [6.833, 7.926, 15.247], [0.32, 6.019, 20.557], [5.568, 9.52, 20.559], [9.527, 7.759, 18.722], [0.365, 4.267, 22.512], [8.094, 2.517, 20.754], [8.097, 6.018, 20.752], [2.759, 7.749, 17.118], [6.733, 7.85, 18.84], [9.118, 0.695, 12.504], [4.246, 4.157, 18.547], [5.103, 5.975, 18.317], [1.68, 9.616, 16.881], [1.552, 0.783, 18.884], [8.424, 4.268, 22.565], [0.316, 6.124, 18.365], [5.566, 2.519, 20.559], [3.176, 7.768, 22.567], [1.48, 3.784, 13.305], [1.567, 7.809, 18.918], [0.315, 2.516, 20.555], [9.57, 2.516, 22.142], [3.174, 4.268, 22.57], [1.16, 6.668, 16.704], [5.616, 4.266, 22.515], [9.573, 9.517, 22.146], [6.68, 0.801, 18.902], [9.569, 6.016, 22.143], [0.368, 0.769, 22.514], [7.774, 4.226, 16.974], [1.733, 4.268, 21.042], [2.846, 9.518, 20.755], [5.325, 2.577, 18.454], [5.569, 6.017, 20.558], [9.1, 9.408, 16.95], [9.551, 0.638, 18.72], [1.035, 4.27, 18.883], [8.427, 0.77, 22.57], [4.32, 9.518, 22.144], [6.983, 0.768, 21.044], [6.886, 4.037, 18.831], [2.559, 0.901, 16.504], [8.027, 7.588, 17.348], [6.323, 2.605, 16.608], [2.844, 2.518, 20.757], [2.847, 6.017, 20.755], [6.156, 1.727, 14.612], [5.616, 0.769, 22.517], [1.733, 0.767, 21.04], [0.191, 9.47, 18.39], [8.349, 6.083, 10.581], [8.095, 9.518, 20.762], [1.735, 7.768, 21.041], [6.574, 9.688, 16.981], [8.426, 7.765, 22.569], [0.367, 7.769, 22.514], [6.982, 4.268, 21.041], [9.074, 5.725, 17.376], [8.091, 0.677, 17.336], [0.292, 2.387, 18.509], [5.925, 10.261, 14.482], [3.883, 6.192, 16.829], [4.002, 1.726, 15.106], [9.422, 3.751, 12.518], [6.624, 5.923, 16.974], [10.085, 2.102, 15.131], [2.572, 2.027, 13.486], [6.991, 7.42, 13.214], [7.546, 0.043, 11.395], [8.132, 1.186, 15.35]]}, "structure_after_r2SCAN": {"cell_angstrom": [10.5, 10.5, 28.0], "elements": "Si O Si O O Si Si O Si O O O O Si O Si O O O O Si O Si O O Si Si Si O O O O Si O O Si O O O Si O O O Si O Si O O O O O O O Si Si O O O O O O O Si Si Si O Si O O Si O O O Hf O O O Hf Hf O Hf O O O O O O O O O O Hf O O O Hf O O O Hf O O O O O Hf O O O Hf O Hf O Hf Hf O Hf O O O O O Hf Hf O Hf Hf O O O Hf O Hf Hf O O Hf O O O Hf O Hf Hf O O O O O In In In In O", "tags": "0000110001101111111110100001111010101101010011010100110011100000000011001221112122121221222111111121221122212212212212111222111122122112212221111111111111", "positions_angstrom": [[4.75, 7.036, 8.777], [2.42, 5.132, 6.031], [0.911, 1.338, 6.296], [9.968, 1.146, 5.527], [0.886, 1.992, 11.546], [7.268, 5.598, 9.453], [4.015, 5.354, 6.409], [6.361, 6.863, 8.987], [9.177, 10.267, 5.96], [9.876, 7.875, 9.444], [3.495, 0.73, 12.112], [8.077, 5.046, 8.13], [4.545, 5.697, 12.125], [6.149, 9.311, 15.438], [9.18, 4.056, 14.93], [1.383, 8.441, 11.61], [3.424, 4.56, 10.089], [0.898, 9.906, 12.059], [4.684, 1.077, 9.832], [1.767, 8.704, 10.028], [1.95, 4.774, 9.498], [4.184, 5.686, 8.018], [4.157, 7.274, 11.83], [8.884, 2.545, 8.242], [4.571, 6.675, 5.62], [6.017, 2.934, 6.384], [1.333, 4.062, 6.624], [4.734, 1.445, 11.424], [5.291, 8.151, 12.537], [8.166, 8.501, 11.569], [4.655, 9.155, 16.063], [9.097, 10.41, 7.6], [0.532, 3.522, 11.998], [2.568, 8.235, 5.64], [1.521, 0.966, 14.726], [8.727, 3.839, 7.268], [2.673, 7.76, 12.319], [7.233, 1.027, 9.641], [7.56, 3.459, 6.179], [9.241, 7.454, 10.855], [10.188, 4.301, 6.631], [7.075, 3.446, 13.541], [1.618, 2.688, 5.79], [0.97, 7.788, 8.992], [1.58, 6.295, 9.095], [10.501, 0.642, 11.522], [4.386, 8.223, 7.716], [4.55, 3.07, 11.762], [6.209, 0.022, 7.636], [9.912, 0.54, 9.986], [0.701, 8.116, 7.458], [10.209, 9.089, 5.439], [0.938, 4.419, 10.727], [4.727, 4.498, 11.026], [6.171, 10.5, 6.006], [0.667, 1.459, 7.896], [6.166, 4.63, 10.235], [8.197, 5.881, 13.349], [4.138, 7.376, 10.206], [5.818, 1.536, 5.544], [7.659, 10.104, 5.43], [1.819, 3.884, 8.146], [4.148, 8.184, 6.094], [5.887, 1.155, 8.745], [1.2, 8.951, 6.154], [4.926, 4.071, 5.991], [9.696, 1.158, 8.486], [5.078, 9.391, 5.504], [0.103, 7.402, 11.79], [8.434, 4.318, 13.475], [1.77, 10.483, 6.166], [5.759, 2.565, 7.954], [4.533, 8.041, 18.523], [4.714, 2.652, 21.965], [0.713, 9.655, 20.377], [9.426, 2.838, 17.295], [6.122, 1.195, 12.232], [5.594, 9.726, 18.346], [7.38, 7.901, 20.862], [4.558, 0.965, 17.842], [4.716, 6.15, 21.964], [3.57, 0.902, 22.387], [1.639, 2.573, 16.587], [6.013, 7.9, 22.335], [7.133, 8.042, 15.163], [0.716, 6.154, 20.377], [5.964, 9.654, 20.379], [9.903, 7.857, 18.549], [0.761, 4.401, 22.332], [8.49, 2.651, 20.574], [8.492, 6.152, 20.572], [3.137, 7.86, 16.938], [7.12, 8.018, 18.636], [9.219, 0.775, 12.468], [4.616, 4.294, 18.386], [5.477, 6.1, 18.148], [2.018, 9.693, 16.756], [1.964, 0.956, 18.65], [8.82, 4.402, 22.385], [0.7, 6.232, 18.177], [5.961, 2.653, 20.378], [3.572, 7.902, 22.386], [1.342, 3.554, 13.422], [1.942, 7.909, 18.738], [0.71, 2.65, 20.374], [9.965, 2.65, 21.962], [3.569, 4.402, 22.39], [1.556, 6.748, 16.518], [6.011, 4.401, 22.334], [9.968, 9.651, 21.965], [7.078, 0.938, 18.743], [9.965, 6.15, 21.962], [0.764, 0.903, 22.334], [8.12, 4.345, 16.802], [2.129, 4.402, 20.861], [3.242, 9.653, 20.575], [5.69, 2.707, 18.303], [5.964, 6.151, 20.377], [9.422, 9.512, 16.796], [9.96, 0.777, 18.508], [1.439, 4.407, 18.723], [8.822, 0.904, 22.389], [4.716, 9.652, 21.964], [7.379, 0.902, 20.864], [7.253, 4.174, 18.674], [2.86, 0.999, 16.491], [8.414, 7.675, 17.169], [6.669, 2.724, 16.47], [3.239, 2.653, 20.576], [3.243, 6.151, 20.575], [6.426, 1.829, 14.494], [6.012, 0.903, 22.336], [2.128, 0.901, 20.86], [0.524, 9.568, 18.215], [8.36, 6.105, 10.56], [8.491, 9.652, 20.581], [2.13, 7.902, 20.861], [6.885, 9.944, 16.776], [8.822, 7.899, 22.388], [0.763, 7.903, 22.333], [7.378, 4.402, 20.861], [9.459, 5.822, 17.198], [8.463, 0.827, 17.151], [0.667, 2.551, 18.323], [6.334, 10.34, 14.257], [4.303, 6.333, 16.631], [4.326, 1.789, 15.03], [9.47, 3.77, 12.332], [7.003, 6.04, 16.815], [10.456, 2.336, 14.948], [2.8, 2.0, 13.491], [7.072, 7.477, 13.151], [7.648, 0.108, 11.371], [8.485, 1.371, 15.202]]}, "run_times": ["melt and quench of 2 cells with the learned potential PET-MAD, 64 runs (154 atoms): 1,990 to 5,156 s each on 4 vCPUs (AMD EPYC, Intel Xeon).", "r²SCAN relaxation, 127 runs (154 atoms): 94 to 569 s each on 16 vCPUs (AMD EPYC, Intel Xeon).", "HSE06 single point, 4 runs (154 atoms): 332 to 412 s each on 16 vCPUs (AMD EPYC)."]}